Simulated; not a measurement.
{"formula": "Co2VTe3", "space_group": "P2_1/m", "property": "magnetic ground state among collinear orders", "method": {"name": "r²SCAN+rVV10", "program": "dft", "known_error": "On metals of V to Ni other than oxides and halides in our tests, it told rightly whether a magnet has a net moment or is an antiferromagnet in 82 of 96, made strong magnets' net moments 14% too large on average, and gave moments to 13 of 22 that have no magnetic order. Its competing phases and elements may have used any of our builds. Put on one zero, their energies agreed within 0.13 meV per atom in nine of ten, but about one magnetic run in fifty ended in another state."}, "notes": ["The moments are spins alone, and a site's is that within a sphere whose radius is about 0.4 of its atom's shortest bond.", "A label such as Co1 counts that element's sites, in the structure's order.", "The values with spin–orbit coupling rest on a further run, with no atom moved and the spins started along c. All the others leave it out.", "Plain r²SCAN's moments in the antiferromagnetic metals that we tested were about right where the measured ones are large, but 1 to 2 μB too high where those are about 2 μB or less. Plain r²SCAN also gives moments, small or large, to many metals that have no magnetic order.", "r²SCAN puts the magnetic metals Cr, Fe and Co too low in energy beside many of their compounds, so this crystal's energy above the hull may be too high."], "caution": "Some of these results are doubtful; see the notes after them.", "structure": {"cell": {"a": 7.348, "b": 3.975, "c": 10.195, "beta": 116.22}, "sites": [["Co", "2e", -0.0037, 0.25, 0.3342], ["Co", "2e", 0.1109, 0.25, 0.0458], ["V", "2e", 0.9444, 0.25, 0.7834], ["Te", "2e", 0.179, 0.25, 0.6163], ["Te", "2e", 0.3345, 0.25, 0.3204], ["Te", "2e", 0.7562, 0.25, 0.049]], "relaxed_in": "r²SCAN+rVV10", "starting_structure": "a calculated one from the Alexandria database"}, "values": {"magnetic_order": "antiferromagnetic", "kind_of_order_is_decided_in_this_method": false, "net_moment_μB_per_formula_unit": 0.0, "site_moments_μB": {"Co1": [0.9, -0.9], "Co2": [1.42, -1.42], "V": [1.31, -1.31], "Te1": [0.04, -0.04], "Te2": [0.07, -0.07]}, "with_spin_orbit": {"sizes_of_spin_moments_μB": {"Co": {"from": 0.9, "to": 1.39}, "V": 1.32}}, "without_it_on_the_same_k_points": {"sizes_of_spin_moments_μB": {"Co": {"from": 0.89, "to": 1.39}, "V": 1.31}}, "list_of_orders": [{"order": "Co opposed to V (spins opposed in all of the Co2–V pairs at 2.39 Å, all of the Co1–V pairs at 2.45 Å, none of the Co1–Co1 pairs at 3.89 Å and none of the Co1–Co2 pairs at 5.89 Å)", "energy_meV_per_magnetic_atom": 0}, {"order": "the ground state's order (spins opposed in all of the Co2–V pairs at 2.39 Å, all of the Co1–V pairs at 2.45 Å, all of the Co1–Co1 pairs at 3.89 Å and all of the Co1–Co2 pairs at 5.89 Å)", "energy_meV_per_magnetic_atom": 0.2}, {"order": "spins opposed in all of the Co2–V pairs at 2.39 Å, all of the Co1–V pairs at 2.45 Å, all of the Co1–Co1 pairs at 3.89 Å and none of the Co1–Co2 pairs at 5.89 Å", "energy_meV_per_magnetic_atom": 0.7}]}, "ground_state": {"method": "r²SCAN+rVV10", "program": "dft", "energy_above_hull_meV_per_atom": 135}, "notes_on_the_results": {"notes": ["By their coarse meshes of k-points, the list's energies can be several meV off.", "The magnetic order is undecided, since the lowest states are too close to rank with confidence. One of them has a net moment of 0.7 μB per formula unit, and the values are for another. Spins are opposed in all of the Co2–V pairs at 2.40 Å and in all of the Co1–V pairs at 2.46 Å.", "This is the lowest state found from 52 collinear starts. The list's distances and energies, per Co or V atom, are from rougher runs with fewer k-points, on the structure relaxed from parallel spins. With the two compared states relaxed and with the full k-points, this state lies 1.0 meV per Co or V atom below the state that parallel spins led to. The order that is lowest in the list ends 1.0 meV per Co or V atom above this one. Some spins of a parallel start turned over by themselves, so there is no relaxed parallel state to compare with. The list leaves out further states, from +1.1 up."]}}